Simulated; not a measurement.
{"material": "V₃Sn on Si(110)", "family": "metallic compounds on silicon and germanium", "design": {"semiconductor": "Si", "face": "(110)", "contact": "V3Sn"}, "name": "V₃Sn on Si(110)", "semiconductor": "Si", "semiconductor_face": "(110)", "contact": "V3Sn", "contact_structure": "relaxed from COD 1540204", "contact_space_group": "Pm-3n", "spin": "none, so any magnetic order is left out", "terminating_element": null, "segregated_element": null, "method": "Periodic cells of alternating semiconductor and contact, each with two interfaces and its own orientation of the contact, which takes the strain. The learned potential PET-MAD chose each cell's endings and arrangement. Our DFT code then relaxed all but the semiconductor's middle in r²SCAN (PAW, 480 eV). A barrier joins r²SCAN's Fermi level to the bulk's HSE06 band edges through the electrostatic potential in that middle, with spin–orbit coupling in the valence edge. It and the interface energy are means of the cell's two interfaces. The interface energy is against the bulk semiconductor and the strained contact, whose strain energy is the learned potential's, at the chemical potentials given, and against the pure element for any added atoms. A relaxation has settled once its forces are under 0.12 eV/Å and the next step promises under 0.03 eV, or once they are under 0.35 eV/Å and two steps have gained under 0.03 eV.", "check_against_measurements": {"summary": "This method failed its comparison with measurements on such contacts. Against published barriers of 12 compound contacts on Si and Ge, half of them sputtered nitrides and most with one reading, it was 0.30 eV off (root mean square). The difference between two contacts was 0.36 eV off, which is worse than the 0.26 eV of predicting none, and had the right sign in only 7 of 18 pairs that differ by 0.2 eV or more. Three of the nitrides, including the worst miss, had an amorphous layer at the interface, which the calculation lacks, but it fails without them too. SiGe and interface energies are unchecked. So these values are this method's, and aren't known to be a real contact's.", "properties": {}}, "notes": ["every interface is clean and at 0 K; the search lets the outer 3 to 4 Å of each crystal mix, which for a reactive metal can take up most or all of the contact, as that may be only 11 Å thick", "the search is short and can miss the lowest arrangement, and the barriers have no image lowering or band bending", "the k-mesh is shifted to leave out the zone's centre, so states at a band's very edge aren't sampled; a negative barrier means that the Fermi level lies in the band, and its size is rough", "VASP supplied the band edges' small steps from the k-mesh to the true extrema, and the spin–orbit shift"], "caution": "Some of these results are doubtful; see the notes after them.", "electron_barrier_eV": 0.32, "hole_barrier_eV": 0.8, "hse06_band_gap_eV": 1.12, "interface_energy_J_per_m2": -0.15, "values_are": "means over the cells", "cells_without_a_result": 0, "barrier_standard_error_eV": 0.14, "barrier_standard_error_is": "from the 0.14 eV by which such a contact's cells usually scatter", "chemical_potentials_against_the_elements_eV": {"Si": 0.0, "V": -0.09, "Sn": -0.27}, "cells": [{"contact_face": "(110)", "contact_strains_percent": [-4.5, -4.5], "area_angstrom2": 62.8, "formula": "Si80Sn12V51", "electron_barrier_eV": 0.32, "hole_barrier_eV": 0.8, "interface_energy_J_per_m2": -0.15, "depth_of_the_deepest_atom_whose_bonding_differs_from_the_bulks_angstrom": 3.7, "k_mesh": [4, 4, 1], "largest_force_eV_per_angstrom": 0.065, "relaxation_settled": true, "thickest_mixed_layer_angstrom": 1.8, "contact_atoms": 63, "contact_atoms_over_3.6_angstrom_from_the_semiconductors": 36, "structure_from_the_learned_potential": {"lattice_angstrom": [[3.846, 5.44, 0.0], [-7.693, 5.44, 0.0], [-0.006, -0.121, 38.132]], "species": ["Sn", "Sn", "Sn", "Sn", "V", "V", "V", "V", "V", "V", "V", "V", "V", "V", "V", "V", "Si", "Si", "Si", "Si", "Si", "Si", "V", "Si", "Si", "Si", "V", "Si", "Si", "Si", "Si", "Si", "Si", "Si", "Si", "Si", "Si", "Si", "Si", "Si", "Si", "Si", "Si", "Si", "Si", "Si", "Si", "Si", "Si", "Si", "Si", "Si", "Si", "Si", "Si", "Si", "Si", "Si", "Si", "Si", "Si", "Si", "Si", "Si", "Si", "Si", "Si", "Si", "Si", "Si", "Si", "Si", "Si", "Si", "Si", "Si", "Si", "Si", "Si", "Si", "Si", "Si", "Si", "Si", "Si", "Si", "Si", "Si", "Si", "Si", "Si", "Si", "Si", "V", "Si", "Si", "Si", "Si", "Si", "V", "V", "V", "V", "V", "V", "V", "V", "V", "V", "V", "V", "Sn", "Sn", "Sn", "Sn", "V", "V", "V", "V", "V", "V", "V", "V", "V", "V", "V", "V", "Sn", "Sn", "Sn", "Sn", "V", "V", "V", "V", "V", "V", "V", "V", "V", "V", "V", "V"], "cartesian_positions_angstrom": [[-1.682, 4.747, -16.112], [2.15, 6.085, -16.106], [-1.809, 8.708, -16.028], [-5.462, 7.511, -16.022], [-3.167, 2.69, -15.224], [-4.136, 5.339, -15.201], [-0.206, 2.729, -15.166], [-6.991, 5.422, -15.12], [0.245, 5.355, -14.305], [-1.742, 6.7, -14.143], [2.224, 4.103, -14.137], [-3.635, 8.144, -13.843], [-1.21, 1.353, -13.478], [-2.183, 4.074, -13.46], [-6.034, 6.802, -13.42], [-5.132, 3.946, -13.413], [0.296, 7.396, -12.951], [-3.758, 5.927, -12.871], [0.238, 3.373, -12.8], [-3.577, 10.353, -12.667], [-0.87, 5.475, -12.016], [-2.135, 7.813, -11.77], [1.606, 5.412, -11.682], [-5.223, 8.408, -11.672], [-1.834, 2.674, -11.397], [-3.804, 4.065, -11.338], [0.275, 1.472, -11.203], [-4.055, 10.418, -9.912], [0.057, 5.47, -9.677], [-5.632, 6.877, -9.655], [-1.874, 6.836, -9.616], [-3.775, 5.475, -9.487], [-1.75, 1.32, -9.491], [-3.874, 9.504, -7.746], [0.021, 4.083, -7.738], [-1.926, 8.2, -7.7], [1.925, 2.702, -7.689], [-1.905, 2.73, -7.63], [-3.832, 4.076, -7.628], [-1.918, 6.812, -5.784], [-5.769, 6.798, -5.766], [-1.915, 1.341, -5.747], [-3.838, 5.454, -5.739], [0.008, -0.003, -5.799], [-0.003, 5.437, -5.792], [-3.846, 4.08, -3.846], [-3.846, 9.519, -3.846], [0.0, 4.08, -3.846], [-1.923, 8.159, -3.846], [1.923, 2.72, -3.846], [-1.923, 2.72, -3.846], [-1.923, 6.8, -1.923], [-5.77, 6.8, -1.923], [-1.923, 1.36, -1.923], [-3.846, 5.44, -1.923], [0.0, 0.0, -1.923], [0.0, 5.44, -1.923], [-3.846, 4.08, 0.0], [-3.846, 9.519, 0.0], [0.0, 4.08, 0.0], [-1.923, 8.159, 0.0], [1.923, 2.72, 0.0], [-1.923, 2.72, 0.0], [-1.923, 6.8, 1.923], [-5.77, 6.8, 1.923], [-1.923, 1.36, 1.923], [-3.846, 5.44, 1.923], [0.0, 0.0, 1.923], [0.0, 5.44, 1.923], [-3.846, 4.08, 3.846], [-3.846, 9.519, 3.846], [0.0, 4.08, 3.846], [-1.923, 8.159, 3.846], [1.923, 2.72, 3.846], [-1.923, 2.72, 3.846], [-1.949, 6.794, 5.778], [-5.766, 6.819, 5.784], [-1.917, 1.356, 5.824], [-3.852, 5.428, 5.729], [0.021, 0.005, 5.76], [-0.021, 5.469, 5.764], [-3.844, 3.926, 7.539], [1.906, 2.801, 7.672], [-3.843, 9.538, 7.676], [-0.014, 4.124, 7.674], [-1.96, 8.078, 7.752], [-1.877, 2.686, 7.821], [-4.084, 5.576, 9.11], [0.064, 0.144, 9.488], [-5.832, 7.083, 9.707], [0.066, 5.316, 9.708], [-1.956, 6.763, 9.778], [-1.557, 1.689, 10.117], [-2.392, 3.993, 10.26], [-4.916, 4.091, 10.76], [0.208, 3.313, 11.22], [0.165, 7.438, 11.351], [-3.648, 9.822, 11.45], [-3.64, 5.984, 11.577], [1.663, 5.336, 11.76], [-1.248, 5.295, 11.953], [-5.211, 7.888, 11.978], [-2.203, 7.936, 12.054], [-1.664, 2.578, 12.712], [0.231, 1.192, 12.783], [-3.612, 3.91, 12.928], [-5.603, 5.247, 12.956], [0.703, 3.924, 13.575], [-0.233, 6.695, 13.672], [-4.141, 9.333, 13.755], [-3.17, 6.628, 13.832], [2.141, 5.98, 14.58], [-1.668, 4.598, 14.646], [-5.596, 7.31, 14.686], [-1.713, 8.667, 14.718], [-0.263, 2.585, 15.668], [-4.092, 5.282, 15.704], [-7.046, 5.254, 15.671], [-3.146, 2.536, 15.674], [-3.658, 7.98, 16.525], [0.244, 5.302, 16.478], [2.143, 3.954, 16.47], [-1.716, 6.613, 16.526], [-6.01, 6.68, 17.337], [-2.159, 3.957, 17.31], [-1.251, 1.176, 17.293], [-5.114, 3.87, 17.348], [-3.626, 10.06, 18.342], [0.22, 7.332, 18.344], [0.223, 3.249, 18.326], [-3.656, 5.923, 18.363], [1.686, 5.326, 19.359], [-2.186, 8.017, 19.372], [-5.089, 7.975, 19.378], [-1.249, 5.251, 19.35], [-5.57, 5.268, 20.282], [-1.696, 2.572, 20.191], [0.263, 1.235, 20.228], [-3.679, 3.886, 20.267], [-4.088, 9.436, 20.967], [-0.248, 6.676, 20.993], [0.697, 3.895, 20.988], [-3.186, 6.563, 20.971]]}, "structure_relaxed_in_r2scan": {"lattice_angstrom": [[3.846, 5.44, 0.0], [-7.693, 5.44, 0.0], [-0.022, -0.1, 38.109]], "species": ["Sn", "Sn", "Sn", "Sn", "V", "V", "V", "V", "V", "V", "V", "V", "V", "V", "V", "V", "Si", "Si", "Si", "Si", "Si", "Si", "V", "Si", "Si", "Si", "V", "Si", "Si", "Si", "Si", "Si", "Si", "Si", "Si", "Si", "Si", "Si", "Si", "Si", "Si", "Si", "Si", "Si", "Si", "Si", "Si", "Si", "Si", "Si", "Si", "Si", "Si", "Si", "Si", "Si", "Si", "Si", "Si", "Si", "Si", "Si", "Si", "Si", "Si", "Si", "Si", "Si", "Si", "Si", "Si", "Si", "Si", "Si", "Si", "Si", "Si", "Si", "Si", "Si", "Si", "Si", "Si", "Si", "Si", "Si", "Si", "Si", "Si", "Si", "Si", "Si", "Si", "V", "Si", "Si", "Si", "Si", "Si", "V", "V", "V", "V", "V", "V", "V", "V", "V", "V", "V", "V", "Sn", "Sn", "Sn", "Sn", "V", "V", "V", "V", "V", "V", "V", "V", "V", "V", "V", "V", "Sn", "Sn", "Sn", "Sn", "V", "V", "V", "V", "V", "V", "V", "V", "V", "V", "V", "V"], "cartesian_positions_angstrom": [[-1.684, 4.738, -16.083], [2.187, 6.082, -16.056], [-1.815, 8.672, -16.02], [-5.436, 7.514, -15.979], [-3.169, 2.688, -15.213], [-4.138, 5.302, -15.166], [-0.192, 2.733, -15.11], [-6.941, 5.4, -15.064], [0.262, 5.354, -14.274], [-1.714, 6.686, -14.073], [2.219, 4.106, -14.072], [-3.637, 8.13, -13.776], [-1.182, 1.344, -13.441], [-2.174, 4.076, -13.417], [-6.028, 6.778, -13.376], [-5.126, 3.967, -13.429], [0.35, 7.388, -12.934], [-3.754, 5.904, -12.845], [0.241, 3.352, -12.734], [-3.582, 10.359, -12.654], [-0.834, 5.491, -12.008], [-2.064, 7.807, -11.779], [1.61, 5.457, -11.672], [-5.245, 8.438, -11.582], [-1.748, 2.739, -11.385], [-3.805, 4.029, -11.324], [0.257, 1.44, -11.141], [-4.124, 10.265, -10.003], [0.03, 5.499, -9.68], [-5.601, 6.888, -9.633], [-1.875, 6.873, -9.598], [-3.764, 5.472, -9.497], [-1.723, 1.295, -9.511], [-3.919, 9.516, -7.754], [0.0, 4.081, -7.757], [-1.961, 8.222, -7.683], [1.903, 2.698, -7.667], [-1.919, 2.72, -7.644], [-3.849, 4.083, -7.628], [-1.925, 6.812, -5.783], [-5.789, 6.787, -5.757], [-1.93, 1.347, -5.748], [-3.848, 5.455, -5.739], [-0.017, -0.006, -5.804], [-0.012, 5.43, -5.798], [-3.846, 4.08, -3.846], [-3.846, 9.519, -3.846], [0.0, 4.08, -3.846], [-1.923, 8.159, -3.846], [1.923, 2.72, -3.846], [-1.923, 2.72, -3.846], [-1.923, 6.8, -1.923], [-5.77, 6.8, -1.923], [-1.923, 1.36, -1.923], [-3.846, 5.44, -1.923], [0.0, 0.0, -1.923], [0.0, 5.44, -1.923], [-3.846, 4.08, 0.0], [-3.846, 9.519, 0.0], [0.0, 4.08, 0.0], [-1.923, 8.159, 0.0], [1.923, 2.72, 0.0], [-1.923, 2.72, 0.0], [-1.923, 6.8, 1.923], [-5.77, 6.8, 1.923], [-1.923, 1.36, 1.923], [-3.846, 5.44, 1.923], [0.0, 0.0, 1.923], [0.0, 5.44, 1.923], [-3.846, 4.08, 3.846], [-3.846, 9.519, 3.846], [0.0, 4.08, 3.846], [-1.923, 8.159, 3.846], [1.923, 2.72, 3.846], [-1.923, 2.72, 3.846], [-1.944, 6.787, 5.778], [-5.761, 6.821, 5.781], [-1.9, 1.359, 5.828], [-3.854, 5.423, 5.728], [0.029, 0.002, 5.753], [-0.004, 5.473, 5.757], [-3.836, 3.901, 7.522], [1.92, 2.792, 7.671], [-3.825, 9.534, 7.665], [0.008, 4.14, 7.677], [-1.947, 8.05, 7.763], [-1.851, 2.696, 7.824], [-4.065, 5.577, 9.077], [0.086, 0.164, 9.467], [-5.78, 7.065, 9.695], [0.061, 5.296, 9.744], [-2.0, 6.712, 9.814], [-1.548, 1.688, 10.132], [-2.402, 4.016, 10.254], [-4.908, 4.115, 10.786], [0.193, 3.34, 11.209], [0.156, 7.464, 11.32], [-3.644, 9.83, 11.43], [-3.677, 6.038, 11.608], [1.648, 5.337, 11.775], [-1.274, 5.305, 11.975], [-5.269, 7.921, 11.978], [-2.196, 7.953, 12.066], [-1.688, 2.603, 12.652], [0.23, 1.19, 12.735], [-3.605, 3.944, 12.913], [-5.611, 5.28, 12.943], [0.7, 3.946, 13.567], [-0.244, 6.711, 13.634], [-4.117, 9.343, 13.746], [-3.174, 6.676, 13.85], [2.147, 6.015, 14.573], [-1.679, 4.617, 14.656], [-5.615, 7.334, 14.681], [-1.695, 8.693, 14.725], [-0.265, 2.606, 15.725], [-4.115, 5.314, 15.711], [-7.046, 5.271, 15.688], [-3.145, 2.552, 15.719], [-3.646, 8.01, 16.516], [0.244, 5.304, 16.466], [2.137, 3.969, 16.458], [-1.704, 6.637, 16.529], [-6.007, 6.706, 17.329], [-2.151, 3.944, 17.313], [-1.234, 1.203, 17.294], [-5.097, 3.87, 17.345], [-3.615, 10.076, 18.335], [0.227, 7.32, 18.365], [0.241, 3.278, 18.36], [-3.653, 5.931, 18.344], [1.718, 5.334, 19.415], [-2.192, 8.024, 19.365], [-5.062, 7.98, 19.398], [-1.266, 5.266, 19.386], [-5.561, 5.284, 20.288], [-1.691, 2.57, 20.207], [0.269, 1.24, 20.247], [-3.682, 3.901, 20.257], [-4.101, 9.45, 20.94], [-0.235, 6.654, 21.005], [0.697, 3.923, 21.02], [-3.2, 6.572, 20.93]]}}], "notes_on_the_results": {"notes": ["the chemical potentials given are in the middle of the range that the two crystals allow; the search could add or remove atoms at those, as if from a reservoir, and the interface energy includes what that gained; had the two crystals been their only source, with pure elements left over, the same cells would give about 0.0 J/m², or less if those elements reacted in turn", "in its cell the two crystals have mixed, so the interface isn't abrupt: the barrier there is that of the mixed layer found, and not of the contact's own crystal and face, and the interface energy includes the heat of that reaction, as far as this thin cell and short search let it go"]}, "run_times": ["structure search with the learned potential PET-MAD, 2 runs (143 to 144 atoms): 679 to 682 s each on 16 vCPUs (AMD EPYC, Intel Xeon).", "r²SCAN relaxation in our DFT code (143 atoms): 235 s on 16 vCPUs (Intel Xeon).", "r²SCAN single point in our DFT code (143 atoms): 656 s on 16 vCPUs (AMD EPYC)."]}